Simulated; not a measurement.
{"formula": "PbZrF6", "space_group": "Cmme", "property": "Seebeck coefficient against doping and temperature", "of": {"carriers": "holes"}, "method": {"name": "Boltzmann equation at a constant relaxation time, on HSE06's bands with spin–orbit coupling, as our own script fitted them to its levels and r²SCAN's", "program": "The DFT code and BoltzTraP2 26.3.1", "known_error": "In our only tests with gaps over 1 eV in r²SCAN, on three oxides and TiCoSb, whose gaps reach 2.2 eV, it fell short of all 14 measured coefficients, typically by a third."}, "notes": ["BoltzTraP2 interpolated the bands from 196 k-points that symmetry leaves distinct, and misses further points near the edges by about 1 meV.", "Each mass is that of one parabolic band with as many holes and the same conductivity or Seebeck coefficient.", "The values without an axis are for grains of all orientations side by side.", "While one sign of carrier conducts, the coefficient depends on how the relaxation time changes with energy, and not on its length. The second set of values has scattering in proportion to the density of states, which in doped crystals missed measurements by more, nearly always falling short, and sometimes had the wrong sign.", "Doping only moves the Fermi level in the static crystal's bands, which is crude at 10²¹ per cm³. Phonon drag and polarons are left out, and whether the crystal can be so doped or so heated isn't calculated.", "The remaining notes are on the crystal's structure and ground state.", "The gap of a halide in r²SCAN is typically 25 to 35% too narrow, by our tests.", "With spin–orbit coupling a gap in r²SCAN is usually too narrow, so it needn't be nearer the real one than the gap without."], "structure": {"cell": {"a": 7.542, "b": 11.221, "c": 5.334}, "sites": [["Pb", "4g", 0, 0.25, 0.4686], ["Zr", "4a", 0.25, 0, 0], ["F", "8m", 0, 0.0701, 0.1616], ["F", "16o", 0.1871, 0.1281, 0.7441]], "relaxed_in": "r²SCAN", "starting_structure": "a calculated one from the Materials Project"}, "values": {"net_doping_per_cm3": [1e+18, 1e+19, 1e+20, 1e+21], "seebeck_coefficient_microvolt_per_K": {"300 K": [571, 375, 199, 80], "600 K": [692, 494, 301, 132], "900 K": [746, 548, 351, 163]}, "seebeck_coefficient_with_scattering_by_density_of_states_microvolt_per_K": {"300 K": [480, 284, 112, 31], "600 K": [596, 399, 210, 67], "900 K": [665, 467, 273, 103]}, "seebeck_coefficient_by_axis_microvolt_per_K": {"a": {"300 K": [565, 369, 191, 60], "600 K": [674, 476, 283, 114], "900 K": [735, 537, 340, 160]}, "b": {"300 K": [572, 376, 201, 83], "600 K": [696, 498, 306, 137], "900 K": [751, 553, 356, 168]}, "c": {"300 K": [570, 374, 198, 80], "600 K": [689, 492, 299, 128], "900 K": [741, 543, 346, 158]}}, "conductivity_over_relaxation_time_1e18_per_ohm_m_s": {"300 K": [0.028, 0.28, 2.7, 22], "600 K": [0.023, 0.23, 2.3, 20], "900 K": [0.019, 0.19, 1.9, 17]}, "conductivity_over_relaxation_time_by_axis_1e18_per_ohm_m_s": {"a": {"300 K": [0.0042, 0.041, 0.39, 2.8], "600 K": [0.0032, 0.031, 0.3, 2.3], "900 K": [0.0024, 0.024, 0.24, 1.9]}, "b": {"300 K": [0.041, 0.41, 3.9, 34], "600 K": [0.035, 0.35, 3.4, 31], "900 K": [0.03, 0.3, 2.9, 26]}, "c": {"300 K": [0.038, 0.38, 3.7, 30], "600 K": [0.032, 0.32, 3.1, 26], "900 K": [0.026, 0.26, 2.5, 22]}}, "fermi_level_below_the_valence_band_top_eV": {"300 K": [-0.1, -0.04, 0.03, 0.16], "600 K": [-0.27, -0.15, -0.03, 0.13], "900 K": [-0.48, -0.3, -0.12, 0.09]}, "conductivity_mass_in_electron_masses": {"300 K": [1.0, 1.0, 1.1, 1.3], "600 K": [1.2, 1.2, 1.2, 1.4], "900 K": [1.5, 1.5, 1.5, 1.7]}, "seebeck_mass_in_electron_masses": {"300 K": [1.8, 1.8, 2.0, 2.8], "600 K": [2.3, 2.3, 2.4, 2.6], "900 K": [2.4, 2.4, 2.4, 2.3]}, "highest_power_factor_over_relaxation_time_1e10_W_per_m_K2_s": {"300 K": 14, "600 K": 35, "900 K": 45}, "doping_at_that_power_factor_per_cm3": {"300 K": 8e+20, "600 K": 7e+20, "900 K": 8e+20}, "seebeck_coefficient_at_that_power_factor_microvolt_per_K": {"300 K": 91, "600 K": 153, "900 K": 178}, "with_a_coefficient_of_at_least_100_microvolt_per_K": {"highest_power_factor_over_relaxation_time_1e10_W_per_m_K2_s": {"300 K": 14}, "doping_at_that_power_factor_per_cm3": {"300 K": 6e+20}, "seebeck_coefficient_at_that_power_factor_microvolt_per_K": {"300 K": 101}}, "gap_of_these_bands_eV": 6.0}, "ground_state": {"method": "r²SCAN", "program": "dft", "energy_above_hull_meV_per_atom": 0, "magnetic_order": "none"}, "notes_on_the_results": {"notes": ["The bands are r²SCAN's, corrected by a fit to HSE06's own levels at 38 k-points. Near the edges the fit misses a point that is left out of it by about 2 meV, on average.", "The bands have a gap of 6.00 eV, against a gap of 5.03 eV in r²SCAN with spin–orbit coupling.", "Within 0.3 eV of their top, the valence bands have maxima at the zone-boundary point k = (0, 1, 0) (one valley) and at the zone-boundary point k = (0, 0, 0.5) (one valley, 0.05 eV lower). Here k is in the reciprocal axes of the conventional cell. Valleys with a barrier of under 15 meV between them count as one.", "The highest power factor is sought among the dopings of 10¹⁷ to 10²¹ per cm³ that give the coefficient the carriers' own sign, and leave the Fermi level within 0.5 eV of the gap. At 300 K its coefficient is under 100 μV/K in size, so the carriers' own conduction of heat would leave a poor thermoelectric."]}, "run_times": {"this_property": ["r²SCAN+SOC single point with band energies, 7 runs (16 atoms, 54 k-points): from 7 s (bands at 4 k-points) to 25 s (bands at 92 k-points) on 16 vCPUs, summing to 1.8 min.", "Gaussian-process model of a hybrid's correction to the bands, 3 runs: 1 to 2 s each on 4 vCPUs (AMD EPYC), summing to 5 s.", "HSE06+SOC single point with band energies, 3 runs (16 atoms, 3×3×3 k-mesh, light settings): from 67 s (bands at 9 k-points) to 2.8 min (bands at 12 k-points) on 16 vCPUs, summing to 5.2 min.", "BoltzTraP2, band interpolation and Boltzmann transport (16 atoms, 4 bands, 196 irreducible k-points): 5 s on 4 vCPUs (AMD EPYC).", "BoltzTraP2, band interpolation and search for valleys (16 atoms, 4 bands, 196 irreducible k-points): 2 s on 4 vCPUs (AMD EPYC).", "Together these used 1.9 vCPU-hours."]}}